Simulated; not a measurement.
{"material": "amorphous SiO₂/largely crystalline HfO₂ with an oxide layer of 50% Lu and 50% Y", "family": "dipole layers between amorphous silica and largely crystalline hafnia", "design": {"dopant": "Lu", "codopant": "Y", "share": 50}, "added_cations_1e14_per_cm2": {"Lu": 3.63, "Y": 3.63}, "method": "Learned potentials made this structure. NEP89 quenched the two films, and PET-MAD relaxed them, and then, with every mass set to 25 u, melted the middle of the stack at 5000 K, held it at 3200 K for 4.5 ps, cooled it to 1400 K in 9 ps and then to 100 K, and relaxed it. r²SCAN at 500 eV (PAW, Γ point, dipole correction) then relaxed it for up to 12 steps, towards 0.12 eV/Å. Atoms tagged 0 stayed where the potentials put them, and those tagged 2 moved as one body. The undoped stacks' and crystalline oxides' values were calculated beforehand in the DFT code, with the same PAW files. A threshold shift is the vacuum step of a blank, which is the same stack with a layer of HfO₂, less this stack's.", "check_against_measurements": "This method missed its check: for six elements, differences between mean shifts were 0.32 V off, where 0.25 was allowed and predicting no change gives 0.44. That supports a large change's direction, and not its size. The other quantities are unchecked. No measured shift was compared for Lu. Measured with Y alone, in other stacks: −0.14 V for 0.1 nm of its oxide, and −0.22 V for 0.7 nm (Zheng et al., IEEE Transactions on Electron Devices, 2022).", "limits": "There is no silicon channel, gate metal or fixed charge, and the layer was put at the interface by hand. The potentials have no explicit long-range electrostatics. PET-MAD's energies favour large dipoles more than r²SCAN's do, so it probably exaggerates differences between layers. The slab's free faces can set its gap. The melt's height is fixed by an assumed volume for each oxide, which the added thickness mostly repeats.", "note": "This is one small glass. Its step scatters from glass to glass by 0.6 to 1.2 V, depending on the layer, so only the mean of many is a prediction. A state's shares are as the DFT code divides it among the atoms, and another division would give other shares.", "zero_of_the_shifts": "The blank only adds HfO₂ to HfO₂, which should shift nothing, yet its vacuum step lies 0.26 ± 0.05 V from that of the stack with no layer, for an unknown cause. So the zero of these shifts is unsure by about that much, and those from the blank were mostly more negative than the measured ones.", "threshold_shift_of_all_cells_V": {"mean": -0.373, "standard_error": 0.077, "cells": 128, "mean_from_the_stack_with_no_layer": -0.108}, "r2SCAN": {"vacuum_step_hafnia_less_silica_eV": -0.048, "slab_gap_eV": 3.681, "highest_filled_state_shares": {"Si": 0.0, "O": 0.95, "Hf": 0.05, "Lu": 0.0, "Y": 0.0}, "lowest_empty_state_shares": {"Si": 0.01, "O": 0.46, "Hf": 0.52, "Lu": 0.0, "Y": 0.01}, "threshold_shift_V": -1.113, "largest_force_left_eV_per_angstrom": 0.112, "dopants": {"Lu": {"effective_coordination_number": 5.06, "oxygen_bond_angstrom": 2.191, "share_of_its_oxygens_on_Si": 0.7, "share_of_its_oxygens_on_Hf": 0.35}, "Y": {"effective_coordination_number": 5.82, "oxygen_bond_angstrom": 2.29, "share_of_its_oxygens_on_Si": 0.38, "share_of_its_oxygens_on_Hf": 0.79}}, "Si_O_Si_bridges": 41, "oxygens_on_one_Si": 15, "O_O_bonds": 0}, "structure_from_the_learned_potentials": {"cell_angstrom": [10.5, 10.5, 29.0], "elements": "Si Si O O Si O Si O Si Si O O O O O O Si O O Si O O Si O O O O O Si O O O O Si O O Si Si O O Si O Si Si O O Si Si O O O O O O Si O O O O O O O Si O O Si O Si Si O O Si O O O O O O Hf O Hf O O O Hf O O O O O O O Hf O O Hf O O O Hf O Hf Hf Hf Hf O Hf O Hf Hf O Hf O O O O O Hf O O Hf Hf O O Hf Hf O O O O O O O O O Hf Hf O O O Hf O Hf Hf O O Lu O O O Lu O O Lu O Y Y Y O O O Y O Lu", "tags": "01010000111000011101111001001111111001100001110001010110001110011110111022211112211121111122122211112122122121122121211221212111121112221121111211111111111111111111", "positions_angstrom": [[4.026, 0.804, 6.031], [6.145, 2.524, 12.248], [7.85, 9.579, 5.185], [8.149, 3.375, 9.72], [6.425, 9.243, 5.943], [7.815, 1.216, 8.399], [9.622, 6.257, 5.86], [5.628, 2.714, 8.678], [4.609, 8.931, 13.221], [2.461, 2.508, 10.797], [9.172, 4.69, 11.983], [0.784, 2.546, 5.34], [5.471, 4.987, 5.391], [0.204, 5.222, 5.16], [9.85, 6.064, 7.479], [6.253, 7.513, 9.908], [7.048, 2.244, 9.408], [1.859, 9.49, 9.041], [6.724, 6.075, 7.452], [6.648, 6.156, 9.085], [10.42, 4.608, 9.694], [3.384, 3.572, 9.976], [8.949, 4.614, 10.386], [9.876, 7.841, 5.513], [8.093, 5.905, 5.351], [3.413, 10.055, 13.238], [2.8, 4.302, 5.279], [1.184, 4.244, 7.353], [6.636, 7.681, 11.49], [6.683, 1.746, 10.923], [1.503, 6.569, 8.754], [1.936, 1.561, 9.567], [3.097, 1.365, 11.816], [4.612, 3.946, 8.983], [5.484, 5.15, 9.6], [3.598, 0.368, 7.564], [8.024, 10.09, 8.308], [1.362, 7.994, 9.546], [5.681, 8.908, 12.021], [4.524, 2.376, 5.875], [1.084, 0.961, 5.643], [5.212, 10.276, 5.559], [9.383, 9.387, 5.755], [9.206, 8.943, 10.817], [8.086, 5.854, 9.779], [1.238, 3.081, 11.624], [1.238, 4.073, 5.741], [2.177, 0.593, 8.353], [4.113, 4.438, 7.532], [6.792, 10.473, 16.67], [6.049, 7.687, 5.544], [2.257, 5.555, 12.638], [2.629, 0.649, 5.163], [8.129, 9.499, 9.76], [3.752, 1.253, 13.472], [6.734, 9.429, 7.545], [9.28, 9.691, 7.36], [1.032, 0.646, 7.231], [7.147, 3.087, 13.429], [5.103, 3.676, 11.945], [10.313, 8.006, 10.052], [10.432, 10.447, 5.062], [4.257, 4.004, 5.975], [5.328, 9.159, 14.62], [6.334, 6.364, 12.419], [9.775, 0.52, 14.659], [9.991, 10.159, 11.455], [0.467, 5.274, 8.373], [2.253, 7.145, 12.429], [2.282, 7.865, 10.941], [8.24, 0.155, 14.27], [6.55, 6.152, 5.858], [5.53, 9.807, 23.126], [7.996, 8.388, 21.784], [2.98, 9.931, 23.24], [7.697, 1.887, 19.129], [4.439, 4.855, 15.029], [0.345, 1.2, 21.3], [3.43, 2.974, 16.066], [0.003, 9.959, 23.282], [9.832, 1.384, 22.93], [1.677, 6.631, 16.057], [0.07, 8.096, 21.042], [5.033, 6.334, 18.648], [9.598, 4.722, 22.797], [1.991, 10.29, 19.548], [7.716, 7.902, 17.552], [7.474, 6.914, 19.844], [8.083, 2.281, 16.562], [0.369, 4.811, 21.247], [3.091, 6.588, 23.167], [8.02, 4.536, 21.613], [6.72, 3.202, 18.025], [0.595, 3.047, 23.076], [8.464, 6.414, 23.257], [6.751, 9.992, 21.556], [9.234, 7.509, 15.272], [10.37, 1.755, 17.851], [5.293, 5.171, 21.084], [5.285, 5.913, 16.584], [5.559, 1.332, 21.321], [5.943, 8.17, 18.823], [4.235, 8.27, 22.678], [1.924, 3.043, 21.55], [4.231, 9.856, 16.524], [2.747, 8.298, 21.264], [1.636, 9.994, 21.633], [7.44, 9.651, 19.475], [4.286, 1.084, 22.93], [8.397, 0.515, 17.964], [9.974, 4.682, 17.621], [9.657, 8.063, 22.834], [0.404, 6.474, 23.138], [5.42, 8.435, 20.895], [2.825, 4.836, 21.323], [2.565, 3.106, 19.612], [5.812, 1.774, 23.938], [3.862, 4.817, 19.491], [9.912, 9.819, 18.7], [8.682, 2.994, 23.638], [6.961, 6.362, 21.74], [1.401, 5.524, 17.566], [8.07, 0.904, 22.209], [5.479, 2.815, 16.495], [4.354, 4.971, 22.832], [8.736, 6.149, 16.706], [2.165, 6.12, 19.323], [0.576, 10.358, 13.963], [6.876, 6.358, 15.294], [3.511, 3.048, 23.001], [2.268, 9.474, 16.569], [7.062, 5.07, 17.442], [1.436, 3.72, 15.996], [5.583, 6.8, 23.114], [2.765, 1.18, 21.409], [1.718, 6.498, 21.569], [9.987, 3.103, 16.421], [4.746, 9.918, 18.444], [6.043, 4.327, 23.618], [5.13, 3.196, 19.164], [1.151, 0.201, 17.865], [9.299, 4.72, 15.109], [9.095, 8.094, 19.356], [6.872, 2.841, 22.699], [10.114, 2.13, 14.556], [8.214, 8.052, 11.784], [1.414, 10.055, 12.103], [10.15, 7.067, 18.019], [1.164, 8.034, 13.158], [5.098, 7.96, 16.771], [4.459, 5.295, 13.016], [9.924, 10.329, 16.176], [2.904, 1.424, 17.365], [6.61, 1.513, 15.089], [4.225, 1.0, 15.172], [0.858, 3.831, 13.526], [0.706, 8.372, 15.32], [3.884, 1.309, 19.451], [3.458, 4.672, 17.402], [3.766, 7.508, 13.062], [2.889, 2.603, 14.007], [7.376, 8.691, 15.439], [5.373, 1.348, 13.101], [7.856, 5.135, 13.614]]}, "structure_after_r2SCAN": {"cell_angstrom": [10.5, 10.5, 29.0], "elements": "Si Si O O Si O Si O Si Si O O O O O O Si O O Si O O Si O O O O O Si O O O O Si O O Si Si O O Si O Si Si O O Si Si O O O O O O Si O O O O O O O Si O O Si O Si Si O O Si O O O O O O Hf O Hf O O O Hf O O O O O O O Hf O O Hf O O O Hf O Hf Hf Hf Hf O Hf O Hf Hf O Hf O O O O O Hf O O Hf Hf O O Hf Hf O O O O O O O O O Hf Hf O O O Hf O Hf Hf O O Lu O O O Lu O O Lu O Y Y Y O O O Y O Lu", "tags": "01010000111000011101111001001111111001100001110001010110001110011110111022211112211121111122122211112122122121122121211221212111121112221121111211111111111111111111", "positions_angstrom": [[4.026, 0.804, 6.031], [6.269, 2.538, 12.191], [7.85, 9.579, 5.185], [8.13, 3.44, 9.641], [6.425, 9.243, 5.943], [7.815, 1.216, 8.399], [9.622, 6.257, 5.86], [5.628, 2.714, 8.678], [4.716, 8.997, 13.167], [2.496, 2.542, 10.785], [9.18, 4.736, 11.924], [0.784, 2.546, 5.34], [5.471, 4.987, 5.391], [0.204, 5.222, 5.16], [9.85, 6.064, 7.479], [6.294, 7.557, 9.868], [7.068, 2.266, 9.381], [1.865, 9.504, 9.038], [6.724, 6.075, 7.452], [6.671, 6.184, 9.076], [10.438, 4.584, 9.68], [3.397, 3.62, 9.966], [8.955, 4.645, 10.341], [9.876, 7.841, 5.513], [8.093, 5.905, 5.351], [3.517, 10.113, 13.188], [2.8, 4.302, 5.279], [1.184, 4.244, 7.353], [6.699, 7.721, 11.447], [6.795, 1.726, 10.887], [1.508, 6.567, 8.727], [1.97, 1.567, 9.569], [3.196, 1.42, 11.771], [4.639, 3.968, 8.983], [5.497, 5.187, 9.584], [3.598, 0.368, 7.564], [8.024, 10.09, 8.308], [1.408, 7.986, 9.534], [5.757, 8.969, 11.944], [4.524, 2.376, 5.875], [1.084, 0.961, 5.643], [5.212, 10.276, 5.559], [9.383, 9.387, 5.755], [9.27, 8.969, 10.821], [8.123, 5.906, 9.741], [1.275, 3.094, 11.618], [1.238, 4.073, 5.741], [2.177, 0.593, 8.353], [4.113, 4.438, 7.532], [6.984, 10.532, 16.567], [6.049, 7.687, 5.544], [2.352, 5.621, 12.584], [2.629, 0.649, 5.163], [8.192, 9.496, 9.748], [3.865, 1.315, 13.422], [6.734, 9.429, 7.545], [9.28, 9.691, 7.36], [1.032, 0.646, 7.231], [7.286, 3.083, 13.361], [5.259, 3.706, 11.851], [10.38, 8.003, 10.091], [10.432, 10.447, 5.062], [4.257, 4.004, 5.975], [5.487, 9.242, 14.535], [6.395, 6.394, 12.348], [9.961, 0.626, 14.568], [10.06, 10.19, 11.432], [0.467, 5.274, 8.373], [2.363, 7.212, 12.379], [2.408, 7.848, 10.861], [8.433, 0.246, 14.173], [6.55, 6.152, 5.858], [5.783, 9.936, 23.005], [8.248, 8.516, 21.662], [3.233, 10.059, 23.118], [7.906, 1.97, 19.014], [4.704, 4.905, 14.906], [0.594, 1.331, 21.179], [3.62, 3.07, 15.978], [0.256, 10.087, 23.161], [10.084, 1.513, 22.808], [1.894, 6.722, 15.908], [0.313, 8.207, 20.915], [5.314, 6.415, 18.53], [9.852, 4.85, 22.675], [2.237, 10.413, 19.445], [7.945, 7.994, 17.427], [7.747, 7.024, 19.722], [8.278, 2.361, 16.448], [0.62, 4.946, 21.123], [3.344, 6.717, 23.046], [8.273, 4.664, 21.491], [6.951, 3.297, 17.91], [0.848, 3.176, 22.954], [8.717, 6.542, 23.136], [7.004, 10.121, 21.435], [9.45, 7.622, 15.167], [10.571, 1.857, 17.755], [5.553, 5.289, 20.965], [5.504, 6.01, 16.474], [5.812, 1.46, 21.199], [6.194, 8.277, 18.709], [4.488, 8.399, 22.556], [2.178, 3.172, 21.429], [4.445, 9.925, 16.452], [3.0, 8.426, 21.142], [1.889, 10.122, 21.512], [7.686, 9.743, 19.352], [4.54, 1.213, 22.809], [8.615, 0.597, 17.85], [10.177, 4.804, 17.522], [9.91, 8.192, 22.713], [0.657, 6.602, 23.017], [5.679, 8.536, 20.777], [3.078, 4.964, 21.201], [2.809, 3.24, 19.486], [6.065, 1.903, 23.817], [4.11, 4.945, 19.376], [10.15, 9.922, 18.59], [8.935, 3.122, 23.517], [7.214, 6.491, 21.618], [1.612, 5.659, 17.452], [8.323, 1.032, 22.087], [5.669, 2.866, 16.421], [4.607, 5.1, 22.71], [8.958, 6.273, 16.596], [2.417, 6.252, 19.19], [0.771, 10.481, 13.871], [7.075, 6.493, 15.178], [3.764, 3.177, 22.879], [2.479, 9.565, 16.508], [7.288, 5.148, 17.271], [1.63, 3.827, 15.923], [5.836, 6.929, 22.992], [3.018, 1.308, 21.287], [1.971, 6.626, 21.448], [10.181, 3.207, 16.36], [4.975, 10.026, 18.357], [6.296, 4.455, 23.496], [5.374, 3.335, 19.046], [1.386, 0.318, 17.779], [9.499, 4.813, 14.987], [9.361, 8.205, 19.25], [7.125, 2.97, 22.577], [10.295, 2.232, 14.495], [8.272, 8.083, 11.782], [1.52, 10.124, 11.991], [10.409, 7.189, 17.881], [1.272, 8.122, 13.07], [5.307, 8.052, 16.684], [4.546, 5.322, 12.911], [10.113, 10.438, 16.08], [3.098, 1.554, 17.289], [6.774, 1.556, 15.009], [4.352, 1.076, 15.098], [0.957, 3.951, 13.502], [0.906, 8.495, 15.25], [4.131, 1.444, 19.339], [3.691, 4.805, 17.268], [3.87, 7.57, 13.025], [3.065, 2.718, 13.925], [7.581, 8.775, 15.308], [5.482, 1.376, 13.032], [7.928, 5.151, 13.587]]}, "run_times": ["melt and quench of 2 cells with the learned potential PET-MAD, 64 runs (164 atoms): 2,047 to 5,212 s each on 4 vCPUs (AMD EPYC, Intel Xeon).", "r²SCAN relaxation, 128 runs (164 atoms): 135 to 1,045 s each on 16 vCPUs (AMD EPYC, Intel Xeon).", "HSE06 single point, 4 runs (164 atoms): 810 to 1,024 s each on 16 vCPUs (Intel Xeon)."]}